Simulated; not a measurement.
{"formula": "KYb(C2O4)2·4H2O", "space_group": "C2/c", "property": "magnetic ground state among collinear orders", "method": {"name": "r²SCAN+rVV10", "program": "dft", "known_error": "On compounds of Ce, Yb and the actinides in our tests, it told rightly whether a magnet has a net moment or is an antiferromagnet in 29 of 41, and gave moments to 30 of 43 that have no magnetic order. Its competing phases and elements may have used any of our builds. Put on one zero, their energies agreed within 0.13 meV per atom in nine of ten, but about one magnetic run in fifty ended in another state."}, "notes": ["The moments are spins alone, and a site's is that within a sphere whose radius is about 0.4 of its atom's shortest bond.", "The values with spin–orbit coupling rest on a further run, with no atom moved and the spins started along c. All the others leave it out.", "r²SCAN binds trivalent Yb too weakly, by about 0.6 eV for each Yb atom beyond its usual error, and divalent YbCl₂ by 0.4, in our tests against measurement. It also puts Yb's filled 4f levels too high, which narrows the gap of a compound of divalent Yb or closes it.", "Beside the open 4f shell of trivalent Ce, Eu or Yb, the gap in r²SCAN+rVV10 usually opens at the 4f levels, and was 4 to 8 times too narrow in our tests on five oxides.", "With spin–orbit coupling a gap in r²SCAN+rVV10 is usually too narrow, so it needn't be nearer the real one than the gap without."], "caution": "Some of these results are doubtful; see the notes after them.", "structure": {"cell": {"a": 15.271, "b": 8.665, "c": 11.238, "beta": 132.36}, "sites": [["K", "4e", 0, 0.1265, 0.25], ["Yb", "4e", 0, 0.6274, 0.25], ["H", "8f", 0.1052, 0.1499, 0.0963], ["H", "8f", 0.1743, 0.006, 0.6667], ["H", "8f", 0.2373, 0.2604, 0.6538], ["H", "8f", 0.2476, 0.3801, 0.417], ["C", "8f", 0.0127, 0.4188, 0.0357], ["C", "8f", 0.2272, 0.167, 0.9711], ["O", "8f", 0.0144, 0.3118, 0.9616], ["O", "8f", 0.0298, 0.4068, 0.1606], ["O", "8f", 0.1182, 0.1512, 0.8571], ["O", "8f", 0.1628, 0.0932, 0.1964], ["O", "8f", 0.1961, 0.1698, 0.5844], ["O", "8f", 0.196, 0.438, 0.9549]], "relaxed_in": "r²SCAN+rVV10", "starting_structure": "a measured one from the Crystallography Open Database"}, "values": {"magnetic_order": "antiferromagnetic", "kind_of_order_is_decided_in_this_method": false, "net_moment_μB_per_formula_unit": 0.0, "site_moments_μB": {"Yb": [0.94, -0.94]}, "with_spin_orbit": {"sizes_of_spin_moments_μB": {"Yb": 0.87}}, "without_it_on_the_same_k_points": {"sizes_of_spin_moments_μB": {"Yb": 0.94}}, "list_of_orders_from_another_structure_or_filling": [{"order": "the ground state's order (spins opposed in all of the Yb–Yb pairs at 6.04 Å)", "energy_meV_per_magnetic_atom": -0.5}, {"order": "spins opposed in half of the Yb–Yb pairs at 6.04 Å", "energy_meV_per_magnetic_atom": -0.3}, {"order": "spins opposed in 1/4 of the Yb–Yb pairs at 6.04 Å", "energy_meV_per_magnetic_atom": -0.1}, {"order": "parallel spins", "energy_meV_per_magnetic_atom": 0}]}, "ground_state": {"method": "r²SCAN+rVV10", "program": "dft", "energy_above_hull_meV_per_atom": 33}, "notes_on_the_results": {"notes": ["By their coarse meshes of k-points, the list's energies can be several meV off.", "The runs in the list of orders had another structure, spin state or filling of the orbitals than the ground state, so their energies don't measure the coupling of its spins.", "The lowest orders that were compared lie within 1 meV per magnetic atom of each other, so in this method the crystal would order only below about 10 K, if at all, unless other pairs of spins couple more strongly.", "The crystal's relaxation began in space group I4_1/a with 52 atoms in the primitive cell, and didn't keep that symmetry.", "The magnetic order is undecided, since the lowest states are too close to rank with confidence. One of them has a net moment of 1.0 μB per formula unit, and the values are for another. Spins are opposed in all of the Yb–Yb pairs at 6.04 Å and in all at 8.56 Å. The spins form alternating (001) layers, 4.2 Å apart. With its spins parallel, the net moment is 1.00 μB per formula unit, which counts the spin outside the spheres too.", "This is the lowest state found from 14 collinear starts. The list's distances and energies, per Yb, are from rougher runs with fewer k-points, on one structure close to the final one. With the two compared states relaxed and with the full k-points, this state lies 0.5 meV per Yb below parallel spins. The gap depends on the order: in r²SCAN+rVV10 and on the same k-points, another state, with a net moment of 1.0 μB per formula unit, has a gap that is 0.13 eV narrower.", "The starting structure's symmetry leaves electrons in a partly filled degenerate level, so strains that split it were tried too, and led to this state.", "Parallel spins gain 261 meV per Yb on leaving the crystal's symmetry, under which the electrons share a degenerate level's orbitals equally. That comes from filling some of those orbitals rather than others, together with the distortion, and mostly from the filling if the atoms hardly move. The comparison of the orders allows for it.", "Spin–orbit coupling, which the search of orders leaves out, splits an f shell's levels by itself, so the real crystal may gain nothing by distorting."]}}